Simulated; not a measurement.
{"formula": "BaO", "space_group": "Fm-3m", "property": "the elastic constants, and the bulk, shear and Young's moduli", "method": {"name": "small strains, starting from the crystal as relaxed in MS2", "program": "VASP 6.6.1", "run_in": "MS2", "as_run": ["VASP strained the relaxed crystal, in MS2."], "in_general": "The cell is strained slightly along each independent direction, its atoms are relaxed, and the elastic constants are read from the stresses, in the ground state's own method and magnetic order. The moduli are Hill's means for a dense polycrystal at 0 K. They say how a perfect crystal gives at first, and nothing of when it yields or breaks. Our DFT code, VASP or ABINIT gives the forces and stresses, and our own scripts fit the constants to them. Outside our DFT code they also relax the atoms, and they correct VASP's stress for its cutoff."}, "notes": ["VASP strained the relaxed crystal, in MS2."], "values": {"bulk_modulus_in_GPa": 75, "shear_modulus_in_GPa": 37, "Young's_modulus_in_GPa": 95}, "structure": {"cell": {"a": 5.528}, "sites": [["Ba", "4a", 0, 0, 0], ["O", "4b", 0.5, 0.5, 0.5]], "relaxed_in": "MS2", "starting_structure": "a measured one from the Crystallography Open Database"}, "notes_on_the_results": {"notes": ["Elastic constants in GPa (atoms relaxed under strains of about 1%): C₁₁ = 128, C₁₂ = 48.2, C₄₄ = 35.2.", "A polycrystal, by Hill's mean: bulk modulus 74.9 GPa, shear modulus 37.0 GPa, Young's modulus 95.4 GPa, Poisson's ratio 0.29."]}, "run_times": {"this_calculation": ["The learned potential PET-OMat, finite-difference Hessian to precondition DFT's relaxation, 2 runs (2 atoms): 1 s each on 4 vCPUs (AMD EPYC).", "VASP, MS2 relaxation in a fixed cell for the elastic constants, 2 runs (2 atoms, 432 k-points, 1 step): 23 to 32 s each on 4 vCPUs (AMD EPYC).", "Together these used 3.8 vCPU-minutes."]}}